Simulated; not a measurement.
{"formula": "KNaTiO3", "space_group": "C2/c", "property": "effective masses", "method": {"name": "r²SCAN without spin–orbit coupling or phonons, as the bare bands' conductivity masses, averaged over each edge's carriers at 300 K", "program": "The DFT code and BoltzTraP2 26.3.1"}, "notes": ["A carrier's mass is the harmonic mean over directions.", "The distance to the next band is the least at one k-point, among the states within 0.1 eV of the edge.", "Coordinates of k are in the reciprocal axes of the conventional cell.", "The remaining notes are on the crystal's structure and ground state.", "In a wide-gap oxide of Ti, V, Nb, Ta, Mo or W, the gap in r²SCAN is typically 0 to 15% below the measured edge of absorption, by our tests."], "caution": "Some of these results are doubtful; see the notes after them.", "structure": {"cell": {"a": 5.763, "b": 10.953, "c": 5.457, "beta": 97.42}, "sites": [["K", "4e", 0, 0.237, 0.25], ["Na", "4e", 0, 0.9227, 0.25], ["Ti", "4e", 0, 0.5532, 0.25], ["O", "4e", 0, 0.7142, 0.25], ["O", "8f", 0.215, 0.4755, 0.4959]], "relaxed_in": "r²SCAN", "starting_structure": "a calculated one from the Materials Project"}, "values": {"electron_mass_mₑ": 5.6, "electron_masses_by_direction_mₑ": {"along c": 3.8, "normal to the bc plane": 4.2, "along b": 36}, "electron_density_of_states_mass_mₑ": 5.8, "effective_density_of_conduction_states_at_300_K_per_cm3": 3.5e+20, "conduction_bottom_at": "Γ", "distance_to_the_next_conduction_band_eV": 0.41, "hole_mass_mₑ": 2.8, "hole_masses_by_direction_mₑ": {"at 6° from the normal to the ab plane": 1.7, "at 6° from a": 2.2, "along b": 47}, "hole_density_of_states_mass_mₑ": 4.2, "effective_density_of_valence_states_at_300_K_per_cm3": 2.2e+20, "valence_top_at": "zone-boundary point k = (0, 1, 0)", "distance_to_the_next_valence_band_eV": 0.12}, "ground_state": {"method": "r²SCAN", "program": "dft", "energy_above_hull_meV_per_atom": 0, "magnetic_order": "none"}, "notes_on_the_results": {"on_the_method": {"known_error": "We have no test on bands as narrow as its electrons', whose masses depend strongly on the functional, and whose real carriers often hop as small polarons, while in our tests the holes' masses of nine semiconductors were 13% off HSE06's."}}, "run_times": {"this_property": ["r²SCAN single point with band energies, 5 runs (12 atoms, 64 k-points): from 6 s (bands at 114 k-points) to 18 s (bands at 320 k-points) on 16 vCPUs (AMD EPYC), summing to 55 s.", "BoltzTraP2, band interpolation and Boltzmann transport (12 atoms, 7 bands, 471 irreducible k-points): 9 s on 4 vCPUs (AMD EPYC).", "Together these used 15 vCPU-minutes."]}}